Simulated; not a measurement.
{"formula": "La3CuSnS7", "space_group": "P6_3", "property": "elastic stiffness", "method": {"name": "r²SCAN, from the stresses under strains of about 1% with the atoms relaxed, at 0 K", "program": "dft", "known_error": "In our tests of r²SCAN on semiconductors and insulators without moments, the bulk modulus was typically 6% from the measured one (167 crystals), and the shear modulus 4%, mostly too high (57)."}, "notes": ["The constants are the independent ones, in Voigt's notation, with x along a and y in the plane of a and b.", "The first three moduli are a polycrystal's, as Hill's means of Reuss's and Voigt's bounds, and they give the sound speeds and the Debye temperature. The hydrostatic bulk modulus is a single crystal's, in the limit of zero pressure. The minimum conductivity is Cahill's estimate of what vibrations alone would carry in the same solid fully disordered, at high temperature, and isn't the crystal's.", "An elastically stable crystal can still have unstable vibrations.", "The values leave out spin–orbit coupling.", "The remaining notes are on the crystal's structure and ground state.", "r²SCAN puts Cu's and Ag's filled d levels too high, so such a compound's gap is typically 0.6 to 1.1 eV too narrow, and can close."], "structure": {"cell": {"a": 10.334, "c": 6.137}, "sites": [["La", "6c", 0.1352, 0.3569, 0], ["Cu", "2a", 0, 0, 0.0492], ["Sn", "2b", "1/3", "2/3", 0.4246], ["S", "2b", "1/3", "2/3", 0.8091], ["S", "6c", 0.0917, 0.5743, 0.2602], ["S", "6c", 0.0962, 0.2489, 0.5345]], "relaxed_in": "r²SCAN", "starting_structure": "a calculated one from the Materials Project"}, "values": {"bulk_modulus_GPa": 57.6, "shear_modulus_GPa": 27.3, "young_modulus_GPa": 70.7, "poisson_ratio": 0.3, "elastically_stable": true, "elastic_constants_GPa": {"C11": 108, "C12": 34.4, "C13": 47.7, "C33": 60.0, "C44": 32.8}, "density_g_per_cm3": 4.82, "hydrostatic_bulk_modulus_GPa": 55.8, "bulk_modulus_bounds_GPa": [55.8, 59.5], "shear_modulus_bounds_GPa": [24.4, 30.2], "universal_anisotropy_index": 1.3, "bulk_over_shear_modulus": 2.11, "young_moduli_along_x_y_z_GPa": [69.7, 69.7, 28.0], "linear_compressibilities_along_x_y_z_per_TPa": [3.09, 3.09, 11.8], "longitudinal_sound_speed_km_per_s": 4.42, "transverse_sound_speed_km_per_s": 2.38, "mean_sound_speed_km_per_s": 2.66, "debye_temperature_K": 276, "minimum_lattice_thermal_conductivity_W_per_m_K": 0.62}, "measured": ["Measured: density 4.922 g/cm³ (hexagonal, calculated from X-ray cell)."], "ground_state": {"method": "r²SCAN", "program": "dft", "energy_above_hull_meV_per_atom": 0, "magnetic_order": "none"}, "run_times": {"this_property": ["r²SCAN relaxation in a fixed cell for the elastic constants, 5 runs (24 atoms, 45 k-points): from 21 s (3 steps) to 92 s (5 steps) on 16 vCPUs (AMD EPYC), summing to 3.8 min."]}}